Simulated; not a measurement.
{"formula": "Zr2BiP", "space_group": "P6_3/mmc", "property": "relaxed structure and formation energy", "method": {"name": "r²SCAN", "program": "our DFT code", "known_error": "On compounds other than oxides and halides in our tests, it missed measured formation enthalpies by 0.06 eV per atom and volumes by 1.6% on average. Its competing phases and elements may have used any of our builds. Put on one zero, their energies agreed within 0.13 meV per atom in nine of ten, but about one magnetic run in fifty ended in another state."}, "notes": ["A learned potential took the relaxation's first steps, and DFT finished it. No distortion of lower symmetry was looked for, except any that an order of spins or orbitals brings, so the crystal may be unstable against one.", "The values with spin–orbit coupling rest on a further run, with no atom moved. All the others leave it out. In our tests on six compounds, our DFT code and VASP differed by 0.01 eV per atom on average in the coupling's effect on the formation energy.", "The hull is built from a list of measured and predicted phases of these elements, in the same method. Most of those were relaxed by a learned potential and then loosely by DFT, which in a few left the potential's cell as it was.", "In our tests the cohesive energies of 22 transition metals missed by 0.4 eV per atom on average, and a compound carries its elements' errors in proportion.", "Without spin–orbit coupling, which lowers free atoms of Tl, Pb, Bi and Po, the cohesive energy is too high.", "The states at the Fermi level are averaged over about 0.1 eV.", "Our list of phases has no other structure of this formula, so none was compared."], "values": {"formation_energy_eV_per_atom": -1.122, "energy_above_hull_meV_per_atom": 0, "cohesive_energy_eV_per_atom": 5.38, "band_gap_eV": 0.0, "states_at_fermi_level_per_eV_per_atom": 0.26, "unenhanced_sommerfeld_coefficient_mJ_per_K2_per_mol_of_atoms": 0.61, "density_g_per_cm3": 7.97, "volume_Å3_per_atom": 22.0, "magnetic_order": "none", "formation_energy_with_spin_orbit_eV_per_atom": -1.11, "band_gap_with_spin_orbit_eV": 0.0, "states_at_fermi_level_with_spin_orbit_per_eV_per_atom": 0.25, "dimensions_of_bonding": 3, "is_polar": false, "nearest_neighbours_Å": {"Zr–P": 2.61, "Zr–Bi": 3.03}, "neighbours": {"Zr": "3 P at 2.61 Å, 3 Bi at 3.03 Å and 3 Zr at 3.49 Å", "Bi": "6 Zr at 3.03 Å [trigonal prism]", "P": "6 Zr at 2.61 Å [PZr₆ octahedron, angles 84 to 96°]"}, "shortest_distances_of_other_pairs_Å": {"Bi–Bi": 3.87}, "lowest_mixture_of_other_formulas": [{"formula": "ZrBi", "space_group": "Cmcm", "share_of_atoms": 0.5, "formation_energy_eV_per_atom": -0.477, "structure_is_from": "the Materials Project"}, {"formula": "ZrP", "space_group": "P6_3/mmc", "share_of_atoms": 0.5, "formation_energy_eV_per_atom": -1.557, "structure_is_from": "the Materials Project"}], "energy_above_that_mixture_meV_per_atom": -104}, "structure": {"cell": {"a": 3.869, "c": 13.579}, "sites": [["Zr", "4f", "1/3", "2/3", 0.5988], ["Bi", "2c", "1/3", "2/3", 0.25], ["P", "2a", 0, 0, 0]], "relaxed_in": "r²SCAN", "before_relaxation": {"source": "a calculated one from the Alexandria database", "space_group": "P6_3/mmc", "cell": {"a": 3.868, "c": 13.708}, "sites": [["Zr", "4f", "1/3", "2/3", 0.598], ["Bi", "2c", "1/3", "2/3", 0.25], ["P", "2a", 0, 0, 0]]}}, "notes_on_the_results": {"notes": ["Through its 3 P, Zr shares edges with 3 Zr, and corners with 9 Zr (Zr–P–Zr 96 to 180°). That count leaves out Bi.", "The formation energy is relative to ω-Zr (lower in r²SCAN than its usual form), rhombohedral Bi and black P (measured enthalpies usually start from red P or else from white P, which lies higher).", "The relaxed crystal is itself among the listed phases, one built by analogy with a form of Zr₂SbP.", "No lower state came from starting with parallel spins.", "Its electrons could fill whole bands, but these overlap the next by at least 0.78 eV."]}, "run_times": {"relaxation_and_ground_state": ["The learned potential PET-MAD, first guess at the structure, which DFT may not use (8 atoms): 11 s on 4 vCPUs (Intel Xeon).", "Our DFT code, r²SCAN single point, 5 runs (8 atoms): from 7 s (243 k-points, light settings) to 15 s (72 k-points, spin-polarised) on 4 vCPUs (AMD EPYC), summing to 57 s.", "Our DFT code, r²SCAN relaxation (8 atoms, 300 k-points, 4 steps): 18 s on 4 vCPUs (AMD EPYC).", "Our DFT code, r²SCAN single point with band energies, 3 runs (8 atoms, 300 k-points): from 9 s (bands at 13 k-points) to 16 s (bands at 123 k-points) on 4 vCPUs (AMD EPYC), summing to 39 s.", "Our DFT code, r²SCAN single point with band energies (8 atoms, 300 k-points, bands at 360 k-points): 12 s on 16 vCPUs (AMD EPYC).", "Our DFT code, r²SCAN single point with density of states (8 atoms, 192 k-points, 1,536-point k-mesh for the density of states): 17 s on 4 vCPUs (AMD EPYC).", "Our DFT code, r²SCAN+SOC single point with density of states (8 atoms, 192 k-points, 1,536-point k-mesh for the density of states): 15 s on 16 vCPUs (AMD EPYC).", "Together these used 17 vCPU-minutes."]}}